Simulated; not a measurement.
{"material": "amorphous TeO₂", "defect": "Sb in place of Te", "method": "These results are calculated by density functional theory, in the hybrid HSE06 unless a key names another functional. The film is modelled by 6 periodic cells, with no surface, which were chosen from 8 for a low energy and a wide gap. First the learned potential PET-MAD-S 1.6 quenched them from the melt at about 50 K/ps, with springs to keep hot anions from pairing. r²SCAN then aged each by keeping whichever of over 100 local disturbances lowered it, and r²SCAN+rVV10 relaxed it to zero stress. Plain r²SCAN then relaxed its atoms once more. Each site is a random Te atom of a cell. The film only relaxes about the defect, and isn't melted or annealed with it, so an impurity that was there during growth may be bonded otherwise. Our plane-wave PAW DFT code relaxed each charge at fixed volume and spin, first in r²SCAN (500 eV) from distorted starts and from the neighbouring charges' structures, and then in HSE06 (450 eV) from the best of those, at Γ. Spin–orbit coupling and zero-point motion are left out. Charged cells have Kumagai and Oba's correction, and vertical levels that of Gake et al., both in our own code, with the film's dielectric constants from perturbation theory in r²SCAN, at Γ in one to three of its cells.", "known_error": "In our tests, mostly on vacancies, H and main-group guests in oxides and nitrides, a site's thermodynamic level in HSE06 moved by 0.05 eV in VASP at the same structures (root mean square), by 0.2 in a cell four times as large, and by 0.2 with 60% more starts, which moved a mean of six sites by 0.1. Most hardly moved, and a few by 1 eV or more. Those starts moved HSE06's vertical levels by 0.4 eV, and formation energies in both HSE06 and r²SCAN by 0.2, apart from two sites in Si₃N₄. Where we compared them, HSE06's gaps of such cells lay from about 1.5 eV under measured ones (SiO₂ and AlN) to about 1 over (Nb₂O₅), so whether a level near an edge is in a real film's gap isn't settled.", "check_against_measurements": "In HSE06, eleven vertical levels in amorphous oxides were 0.9 eV from measured absorption, photoemission and detrapping energies (root mean square), which misses our bar of 0.6, though an absorption also has the attraction that these leave out. The error in a change was 1.2 eV, against 2.1 for predicting none. HSE06's thermodynamic levels in two silicate glasses failed against redox potentials in melts: under 80% of pairs were in order, and changes were worse than predicting none. A melt compensates each charge and these cells don't, and the errors follow the defect's charge, by about 1 eV for each unit.", "definitions": "A level is the Fermi level at which two relaxed charges are equal in energy, whatever barrier lies between them. A vertical level keeps the atoms of its first charge, and has no attraction between electron and hole. Each method's edges are its own highest filled and lowest empty levels of the same cell with nothing added. They can be tail states, and they and the film's own traps can lie on the miscoordinated atoms that a fast quench leaves. U is the level at which a charge gains an electron less that at which it loses one. It is given only at sites where every carrier is on or beside the defect, and the spin on the Sb changes in both steps with no bond between anions made or broken, so its mean needn't be the difference of the mean levels. A carrier counts as spread if under about half of it lies in a sphere of 15 atoms' volume. So small a cell can't hold a shallow, hydrogen-like state. A state with no unpaired electron is spin-restricted. Each method has its own state of each charge, which is the lowest that it found, except that one with a spread carrier has to be 0.7 eV lower to count, and one with a carrier trapped elsewhere 0.5 eV. Charges that weren't tried can be lower, as the film itself can trap further carriers. A bond is any contact within 0.45 Å of the covalent radii's sum that no third atom bridges at over 80°. Formation energies have the Fermi level at the method's own valence edge, and exchange atoms with rhombohedral Sb and trigonal Te. They leave out what the glass itself gained, where undoing the defect shows a gain. If the Sb held all the change, its formal valence would be the charge plus 4. An atom's spin or share is that in its Voronoi cell.", "charges_tried": ["+1", "0", "−1"], "site": "4 of 6", "place_angstrom": [11.49, 6.75, 2.25], "bonds_of_the_Te_that_was_there_in_r2scan": "O at 1.88, O at 1.90, O at 1.90 Å", "the_host_cells_atoms_by_number_of_bonds_in_r2scan": {"O": {"1": 3, "2": 59, "3": 6}, "Te": {"3": 8, "4": 15, "5": 11}}, "structure_before_relaxing_made_from_the_r2scan_host": {"lattice_angstrom": [[12.537, -0.058, 0.458], [-0.056, 11.544, 0.26], [0.458, 0.265, 11.559]], "positions_angstrom": {"O1": [10.78, 6.25, 7.0], "O2": [3.38, 7.62, 10.24], "O3": [12.35, 3.47, 6.59], "O4": [8.45, 5.75, 5.36], "O5": [10.99, 3.39, 11.59], "O6": [0.16, 9.71, 6.45], "O7": [2.92, 10.2, 11.82], "O8": [7.01, 1.0, 10.24], "O9": [11.35, 1.76, 4.79], "O10": [3.28, 4.28, 3.96], "O11": [6.28, 2.68, 6.14], "O12": [9.64, 2.76, 2.69], "O13": [7.9, 2.53, 0.79], "O14": [8.27, 0.73, 6.98], "O15": [9.73, 3.59, 6.33], "O16": [2.31, -0.44, 7.22], "O17": [4.28, 2.74, 9.45], "O18": [11.48, 2.67, 8.94], "O19": [4.43, 6.4, 12.42], "O20": [1.34, 10.95, 2.54], "O21": [1.52, 6.46, 3.62], "O22": [1.85, 5.16, 6.07], "O23": [5.46, 1.57, 0.75], "O24": [4.84, 11.61, 3.21], "O25": [7.72, 4.66, 2.72], "O26": [6.37, 2.29, 3.36], "O27": [4.58, 11.33, 9.63], "O28": [5.67, 8.5, 7.51], "O29": [2.14, 4.3, 10.76], "O30": [10.29, 7.3, 3.62], "O31": [10.35, 7.36, 0.86], "O32": [10.05, 8.6, 7.93], "O33": [11.82, 0.86, 2.49], "O34": [3.6, 8.21, 2.86], "O35": [6.98, 10.05, 10.44], "O36": [2.9, 8.18, 7.57], "O37": [4.67, 8.63, 0.32], "O38": [9.63, 0.25, 1.19], "O39": [6.56, 9.25, 3.88], "O40": [3.01, 2.3, 0.75], "O41": [5.58, 5.67, 7.06], "O42": [5.93, 11.35, 5.8], "O43": [8.91, 8.07, 10.22], "O44": [6.93, 10.94, 1.59], "O45": [7.34, 8.33, 0.96], "O46": [5.19, 3.94, 1.49], "O47": [10.16, 10.73, 6.66], "O48": [1.02, 9.2, 9.26], "O49": [8.82, 2.9, 9.76], "O50": [11.47, 10.47, 4.43], "O51": [7.74, 7.01, 8.02], "O52": [1.34, 2.24, 2.89], "O53": [12.22, 9.39, 1.2], "O54": [3.96, 9.32, 5.34], "O55": [3.1, 5.12, 8.42], "O56": [9.08, 9.53, 2.62], "O57": [1.91, 1.06, 9.57], "O58": [4.04, 6.66, 5.15], "O59": [2.25, 2.69, 7.28], "O60": [9.95, 11.22, 9.35], "O61": [6.67, 5.86, 0.29], "O62": [8.89, 8.91, 5.25], "O63": [5.78, 4.79, 4.5], "O64": [1.53, 4.6, 1.81], "O65": [11.48, 7.15, 9.66], "O66": [12.71, 0.88, 6.87], "O67": [0.73, 7.44, 10.99], "O68": [10.93, 4.95, 2.21], "Te69": [3.86, 4.52, 10.01], "Te70": [11.04, 2.03, 6.73], "Te71": [0.45, 0.61, 3.63], "Te72": [7.11, 2.78, 10.92], "Te73": [6.55, 11.16, 3.78], "Te74": [8.9, 10.4, 8.1], "Te75": [4.1, 9.6, 7.18], "Te76": [10.44, 2.04, 10.33], "Te77": [5.58, 5.74, 1.83], "Te78": [5.58, 11.17, 11.2], "Te79": [6.41, 1.03, 6.96], "Te80": [9.97, 0.86, 2.95], "Te81": [1.1, 4.16, 7.5], "Te82": [0.91, 10.87, 0.69], "Te83": [8.3, 8.12, 3.68], "Te84": [2.99, 7.88, 0.73], "Te85": [4.61, 2.18, 2.3], "Te86": [9.21, 4.03, 1.27], "Te87": [3.28, 1.3, 8.41], "Te88": [4.22, 4.83, 5.76], "Te89": [11.85, 8.58, 10.97], "Te90": [7.32, 3.64, 4.33], "Te91": [8.41, 10.08, 0.89], "Te92": [2.71, 7.94, 4.46], "Te93": [1.26, 2.94, 0.89], "Te94": [0.41, 11.0, 7.84], "Te95": [10.24, 5.22, 5.53], "Te96": [9.75, 6.88, 8.78], "Te97": [1.85, 7.46, 9.15], "Te98": [1.41, 4.57, 3.79], "Te99": [6.65, 7.13, 6.54], "Te100": [11.05, 9.24, 5.81], "Te101": [7.05, 8.03, 10.84], "Sb102": [11.49, 6.75, 2.25]}}, "gap_in_hse06_ev": 3.91, "gap_in_r2scan_ev": 3.1, "levels": [{"charges": "+1/0", "above_valence_edge_in_hse06_ev": 2.8, "below_conduction_edge_in_hse06_ev": 1.11, "above_valence_edge_in_r2scan_ev": 2.24}, {"charges": "0/−1", "above_valence_edge_in_hse06_ev": 0.54, "below_conduction_edge_in_hse06_ev": 3.37, "above_valence_edge_in_r2scan_ev": 0.29}, {"charges": "+1/−1", "above_valence_edge_in_hse06_ev": 1.67, "below_conduction_edge_in_hse06_ev": 2.24, "above_valence_edge_in_r2scan_ev": 1.26}], "vertical_levels": [{"from_charge": "0", "to_charge": "+1", "above_valence_edge_in_hse06_ev": 0.37, "below_conduction_edge_in_hse06_ev": 3.54}, {"from_charge": "0", "to_charge": "−1", "above_valence_edge_in_hse06_ev": 2.55, "below_conduction_edge_in_hse06_ev": 1.36}], "u_by_charge_in_hse06_ev": {"0": -2.25}, "states_in_hse06": [{"charge": "+1", "unpaired_electrons": 0, "lowest_of_the_charges_tried_at_fermi_levels": "below 1.67 eV", "formation_energy_in_r2scan_ev": -2.09, "correction_included_in_hse06_ev": 0.0, "bonds_of_the_added_Sb": "O at 1.93, O at 1.97, O at 1.98, O at 2.02, O at 2.02, O at 2.03 Å", "unpaired_electrons_tried_in_either_method": [0], "starts": {"HSE06": 1, "r²SCAN": 14}, "largest_force_ev_per_angstrom": 0.034, "relaxed_positions_of_atoms_that_moved_over_0.15_angstrom": {"O1": [10.98, 6.48, 7.02], "O2": [3.23, 6.85, 9.37], "O3": [11.99, 3.71, 6.26], "O4": [8.75, 6.45, 5.36], "O5": [10.43, 4.35, 10.86], "O6": [0.36, 10.49, 6.44], "O7": [2.91, 10.19, 12.33], "O8": [6.86, 0.94, 10.13], "O9": [11.09, 2.02, 4.61], "O10": [2.66, 4.66, 3.49], "O11": [5.98, 2.16, 5.71], "O12": [10.43, 2.81, 1.52], "O13": [7.91, 2.46, 0.39], "O14": [7.88, 0.59, 7.1], "O15": [9.48, 4.05, 6.18], "O16": [2.29, 0.27, 7.86], "O17": [3.9, 2.61, 8.95], "O18": [10.78, 3.21, 8.47], "O20": [1.46, 11.28, 2.96], "O21": [0.72, 6.46, 2.65], "O22": [1.51, 5.25, 5.84], "O23": [5.22, 1.39, 0.74], "O24": [5.09, 11.48, 3.31], "O25": [8.77, 4.01, 3.16], "O26": [6.7, 2.08, 3.03], "O27": [5.0, 10.77, 9.22], "O28": [5.4, 8.45, 7.53], "O29": [1.96, 4.64, 9.98], "O30": [10.64, 7.54, 3.76], "O31": [10.47, 8.1, 0.99], "O32": [10.15, 8.71, 8.47], "O35": [7.23, 9.82, 10.59], "O36": [2.54, 8.03, 6.91], "O38": [9.91, 0.14, 0.97], "O39": [6.68, 9.09, 4.0], "O40": [2.21, 2.06, -0.07], "O41": [5.64, 5.69, 8.34], "O42": [5.4, 11.07, 6.49], "O43": [8.99, 7.52, 10.62], "O44": [7.17, 10.92, 1.73], "O45": [7.45, 8.3, 1.22], "O46": [5.1, 3.77, 1.65], "O47": [10.18, 10.9, 6.98], "O48": [1.13, 8.66, 9.11], "O49": [8.24, 3.08, 9.42], "O50": [11.32, 10.81, 4.54], "O51": [7.76, 7.42, 8.15], "O52": [1.28, 2.46, 2.98], "O53": [12.77, 8.91, 2.68], "O55": [3.13, 4.9, 7.63], "O56": [9.17, 9.67, 2.81], "O57": [1.13, 1.97, 9.51], "O58": [3.81, 6.59, 5.01], "O59": [2.25, 2.88, 5.86], "O60": [9.72, 11.46, 9.53], "O61": [6.71, 5.82, 0.94], "O62": [9.15, 9.15, 5.33], "O63": [6.24, 4.57, 4.28], "O64": [1.36, 4.38, 1.1], "O65": [11.48, 6.96, 9.95], "O66": [12.58, 1.57, 7.27], "O67": [0.67, 7.66, 11.52], "O68": [10.99, 5.38, 1.89], "Te69": [3.88, 4.96, 9.33], "Te70": [10.54, 2.45, 6.58], "Te71": [0.29, 1.01, 3.79], "Te72": [6.86, 2.71, 10.87], "Te73": [6.84, 10.9, 3.66], "Te74": [8.83, 10.48, 8.31], "Te75": [4.11, 9.78, 7.17], "Te76": [9.97, 2.67, 10.12], "Te77": [5.31, 5.54, 2.18], "Te78": [5.7, 10.89, 10.94], "Te79": [6.08, 1.09, 7.2], "Te80": [10.05, 1.21, 2.49], "Te81": [0.94, 3.61, 6.99], "Te82": [0.81, 10.55, 1.39], "Te83": [8.68, 8.03, 3.88], "Te84": [3.05, 7.89, 0.96], "Te85": [4.86, 1.88, 2.48], "Te86": [9.39, 4.46, 1.32], "Te87": [2.88, 1.27, 9.71], "Te88": [3.27, 4.63, 5.36], "Te89": [12.02, 8.53, 10.83], "Te90": [7.45, 3.23, 4.42], "Te91": [8.67, 9.94, 1.0], "Te92": [2.73, 8.05, 4.58], "Te93": [0.73, 3.19, -0.34], "Te94": [0.38, 11.53, 7.98], "Te95": [10.42, 5.61, 5.48], "Te97": [1.68, 7.07, 8.25], "Te98": [0.84, 4.41, 2.91], "Te99": [6.38, 6.85, 7.09], "Te100": [11.06, 9.59, 5.89], "Te101": [7.2, 7.77, 11.23], "Sb102": [11.78, 7.23, 2.19]}}, {"charge": "0", "unpaired_electrons": 1, "carriers": "on or beside the defect", "formation_energy_in_r2scan_ev": 0.15, "bonds_of_the_added_Sb": "O at 1.96, O at 2.02, O at 2.04, O at 2.09, O at 2.12 Å", "atoms_with_most_spin": [{"atom": "Sb102", "spin": 0.4}, {"atom": "O68", "spin": 0.12, "from_the_added_atom_angstrom": 2.0, "bonds": "Te at 1.95, Sb at 2.04 Å"}, {"atom": "O53", "spin": 0.11, "from_the_added_atom_angstrom": 2.1, "bonds": "Te at 1.90, Sb at 2.09 Å"}], "other_minima": [{"uncorrected_energy_over_this_in_hse06_ev": 0.05, "unpaired_electrons": 1}], "unpaired_electrons_tried_in_either_method": [1], "starts": {"HSE06": 2, "r²SCAN": 15}, "largest_force_ev_per_angstrom": 0.029, "relaxed_positions_of_atoms_that_moved_over_0.15_angstrom": {"O2": [3.33, 7.49, 10.13], "O4": [8.6, 5.98, 5.28], "O5": [10.99, 3.58, 11.35], "O7": [2.8, 10.03, 12.1], "O11": [6.26, 2.52, 6.0], "O12": [9.78, 2.82, 2.52], "O13": [8.08, 2.39, 0.56], "O14": [8.11, 0.61, 7.1], "O15": [9.72, 3.76, 6.32], "O16": [2.16, -0.2, 7.43], "O19": [4.71, 6.42, 12.37], "O20": [1.42, 11.19, 2.67], "O26": [6.52, 2.19, 3.29], "O27": [4.71, 11.07, 9.54], "O29": [2.27, 4.35, 10.83], "O31": [10.31, 7.88, 0.94], "O32": [10.14, 8.6, 8.06], "O35": [7.12, 9.96, 10.54], "O36": [2.93, 8.14, 7.4], "O38": [9.76, 0.14, 1.2], "O39": [6.53, 9.08, 3.84], "O42": [5.61, 11.27, 6.37], "O43": [8.94, 7.92, 10.27], "O44": [7.04, 10.87, 1.71], "O48": [0.97, 9.01, 9.19], "O49": [8.73, 2.87, 9.58], "O50": [11.36, 10.66, 4.48], "O52": [1.32, 2.38, 2.97], "O53": [12.76, 8.69, 2.66], "O57": [1.88, 1.25, 9.84], "O61": [6.87, 5.79, 0.37], "O65": [11.41, 6.97, 9.81], "O66": [12.53, 0.93, 6.95], "O67": [0.56, 7.68, 11.36], "O68": [10.93, 5.12, 1.85], "Te70": [10.93, 2.14, 6.76], "Te71": [0.39, 0.82, 3.73], "Te73": [6.55, 10.91, 3.65], "Te75": [4.2, 9.73, 7.08], "Te76": [10.3, 2.09, 10.28], "Te77": [5.81, 5.64, 1.91], "Te78": [5.62, 11.03, 11.14], "Te79": [6.3, 1.13, 7.21], "Te82": [0.71, 10.28, 1.21], "Te83": [8.52, 7.93, 3.76], "Te84": [3.11, 7.73, 0.76], "Te86": [9.42, 4.13, 1.15], "Te87": [3.1, 1.37, 8.53], "Te89": [11.78, 8.52, 10.8], "Te91": [8.51, 9.91, 0.99], "Te95": [10.34, 5.33, 5.48], "Te97": [1.99, 7.41, 8.85], "Sb102": [11.64, 7.02, 2.1]}}, {"charge": "−1", "unpaired_electrons": 0, "carriers": "on or beside the defect", "lowest_of_the_charges_tried_at_fermi_levels": "above 1.67 eV", "formation_energy_in_r2scan_ev": 0.44, "correction_included_in_hse06_ev": 0.07, "bonds_of_the_added_Sb": "O at 1.96, O at 1.97, O at 1.98 Å", "unpaired_electrons_tried_in_either_method": [0, 2], "starts": {"HSE06": 1, "r²SCAN": 29}, "largest_force_ev_per_angstrom": 0.02}]}